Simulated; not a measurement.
{"title": "CHF₃ breaking the Si–O back bond of (*O)₂SiF₂, on α-cristobalite SiO₂(101) with 4.9 single silanols per nm² (after 1 HF)", "sort": "cleavage of a back bond", "process": "chemical etching, by neutral molecules or atoms in a vacuum, with no ions, light or solvent", "equation": "(*O)₂SiF₂ + CHF₃(g) → (*O)SiF₃ + *OCHF₂", "notation": "A star marks an atom that is bound to the rest of the solid, a dot a dangling bond, and (g) one molecule or atom in the gas.", "surface": "α-cristobalite SiO₂(101) with 4.9 single silanols per nm². On the reacting Si atom, F took the place of OH. The surface had already been through (*O)₃SiF + HF(g) → (*O)₂SiF₂ + *OH. Each earlier step gave the lowest such product that a search found, whatever its barrier.", "molecules": ["CHF₃, trifluoromethane"], "series": [{"series": "A molecule breaks one of a surface atom's bonds (the proton's relay: none; the surface: α-cristobalite SiO₂(101) with 4.9 single silanols per nm²; the site: 1; the bond: to *O (a back bond); the atom's end groups: F₂; the atom's bonds to the solid: 2; the earlier steps: 1 × HF)", "what_changes": "the etchant", "here": "CHF₃"}, {"series": "A molecule breaks one of a surface atom's bonds (the etchant: CHF₃; the proton's relay: none; the atom's end groups: F₂; the atom's bonds to the solid: 2; the earlier steps: 1 × HF; the kind of bond: one to the solid)", "what_changes": "the surface and its site", "here": "α-cristobalite SiO₂(101) with 4.9 single silanols per nm²; site 1; (*O)₂SiF₂; bond to *O (a back bond)"}, {"series": "A molecule breaks one of a surface atom's bonds (the etchant: CHF₃; the proton's relay: none; the surface: α-cristobalite SiO₂(101) with 4.9 single silanols per nm²; the site: 1; the atom's end groups at first: F; the kind of bond: one to the solid; the earlier steps' gas: HF)", "what_changes": "the number of earlier steps on that atom", "here": "1, (*O)₂SiF₂, bond to *O (a back bond)"}], "method": {"slab": "The slab was cut from the bulk crystal, with two sheets of tetrahedra. Its lowest layers are held at the bulk's places, and their cut bonds are capped with H. Its top was annealed with the learned potential PET-MAD-S 1.6, and r²SCAN+rVV10 then chose among several forms. For this record DFT relaxed all but the 40 held atoms of the slab's 113 (Si₃₂H₁₆O₆₃F₂), in a periodic cell of 12.86 by 12.86 Å at 99° (1.63 nm²) that is 25 Å high. The cell's sides and the held atoms' places were set beforehand, with our DFT code, another plane-wave PAW code.", "dft": "Plane-wave PAW DFT in VASP 6.6.1, with a cutoff of 500 eV, the Γ point alone, Gaussian smearing of 0.01 eV and a dipole correction. Each gas is one molecule in a box, at the same cutoff. The PAW datasets are VASP's C_GW_new, F_GW_new, H_GW, O_GW_new and Si, whose projectors are applied in real space on slabs. Structures were converged on r²SCAN+rVV10's own forces, to 0.03 eV/Å unless a doubt says otherwise, by our optimiser, in which a learned potential only chooses the next point. Each energy is then a single point from a fresh start, with its total moment held at a whole number. Where a closed shell on a slab had orbitals that polarise easily, or a narrow gap, a start with opposed moments was tried too, and a triplet if that won, if the gap was narrow or, in r²SCAN+rVV10, if one atom had filled and empty levels close together. A molecule with a small gap was tried at other total moments. Other methods began from r²SCAN+rVV10's moments, and on a slab kept an open shell's total. The lowest state is given, and that search can miss a lower one. The values in HSE06-D3(BJ), rev-vdW-DF2 and RPBE are such single points on r²SCAN+rVV10's structures, and not those methods' own minima or saddles. RPBE has no dispersion term, so can put a state that dispersion binds, as it does a large adsorbed molecule, far too high. Short launches in RPBE start each run, seed its spins, and print the charges of r²SCAN+rVV10's orbitals, which they then hold still. Their energies and forces, of which VASP can warn, aren't used. HSE06's exact exchange is on VASP's coarser grid (PRECFOCK = Fast), which by an estimate puts about 1% of such cases off by 0.02 to 0.05 eV, or over 10% of a small value.", "search": "Paths were searched with the potential PET-MAD (PET-MAD-S 1.6, learned from r²SCAN without spin), with D3(BJ) added. From 2 choices of reacting atoms it relaxed 159 poses with the bonds half made, tried to climb from 9 of them to saddles, and drove the bonds from 16 other starts, and found 13 paths, repeats included. 4 of the lowest paths were then tried in DFT. The record gives one that runs downhill from the gas if there is one, and otherwise the lowest, preferring those without side reactions. Each saddle has a negative curvature in DFT, and was followed down on both sides. A lower path, or another reaction altogether, may exist. Any barrier between the gas and the path's start wasn't searched for in DFT. Beside those counts, a second search from 29 new starts, with another learned potential, offered DFT no further path. The lowest product was also sought by a second search, from new starts.", "clusters": "A value “on a cluster” is the slab's in HSE06-D3(BJ), plus the named method's less HSE06-D3(BJ)'s on CH5F5O2Si2, which is cut from each structure around the reacting atoms, with H on its 4 cut bonds. A gas is its own cluster. Those runs are PySCF's, all-electron and scalar-relativistic (X2C), with density fitting and no counterpoise correction. The functionals are in x2c-TZVPPall with added diffuse functions, and the VV10 and rVV10 terms are evaluated on densities that were converged without them. CCSD(T) is on restricted Hartree–Fock orbitals in x2c-TZVPPall, with a frozen core, and without the empty natural orbitals that MP2 and HSE06 hardly fill. MP2 adds those orbitals and the step to x2c-QZVPPall with diffuse functions, without extrapolating. Whatever the cluster leaves out, such as most of a molecule's binding by dispersion, stays the hybrid's. As a test of the cut, the change from r²SCAN+rVV10 to HSE06-D3(BJ) in the barrier differs by 0.01 eV between cluster and slab, or 0% of that value. In six steps of deposition, ωB97M-V's values on a cluster lay a mean 0.07 eV (6%) from its values on the whole slab in our DFT code, mostly binding more, and 0.19 eV (25%) for one adsorption.", "zero_point_terms": "They are harmonic, from the vibrations of 11 atoms at and around the reacting bonds, with all the others held. DFT's are from central differences of 0.03 Å, which soften the turning of an X–H, so that a free H₂'s or HF's reads up to about 200i cm⁻¹. "}, "known_errors": ["Where 17 saddles from the same search were set against experiments, mostly for small molecules on silicon and metals, r²SCAN+rVV10's energy from the gas was off by 0.38 eV on average (70% of their mean size), and too low in 16. Against seven measured activation energies of eliminations from silanes, halodisilanes and germanes in the gas, r²SCAN+rVV10 with zero-point terms was off by 0.18 eV on average (8%), and missed our mark on the changes between like reactions (0.28 eV off, or about 100% of their mean size). On those molecules ωB97M-V (7%) and CCSD(T) (5%) met our marks. The highest step of one atom's removal didn't predict the measured activation energies of eight whole etches of Si and SiO₂, and missed our mark. Three of those, all by halogens or their atoms, had a stage for which no path to a stable product was found, and the other five were off by 0.8 eV on average (about 80%). These checks, and any counts of repeated searches, are from calculations in our DFT code, another code. The quickest 26 of 28 steps that were searched afresh in both codes had the same sort of outcome, though in one a search found only a part of the path. Their r²SCAN+rVV10 barriers and other energies differed by a mean 0.018 eV (under 2%), and by at most 0.05 eV but for two reaction energies (0.13 and 0.28 eV), whose searches probably found different products. The other 2 weren't compared.", "In a random 44 steps with a whole barrier, a harder search from another seed moved that by a mean 0.04 eV (3%), and lowered no highest saddle by over 0.05 eV, but in two it found only a barrier 0.3 or 0.5 eV (5 or 48%) higher. Of eight with a partial or stray path, it lowered one by 1.05 eV (75% of those barriers' mean). Of 11 with no barrier, it gave a saddle in one. ", "Energies are electronic ones, extrapolated to no smearing, with no zero-point, thermal or entropy terms and no spin–orbit coupling. They hold for this slab and coverage, and the slab's size wasn't varied for this case.", "A surface that earlier steps prepared may not be in its lowest form. "], "reacting_bonds": {"mechanism_searched": "The reacting Si atom gains F, and the O atom from which it parts gains CHF₂.", "site_and_mechanism": "directly", "bonds_to_form": ["Si81–F116", "O85–C114"], "bonds_to_break": ["F116–C114", "Si81–O85"]}, "outcome": "One saddle was found on the path.", "values": [{"quantity": "barrier", "definition": "The energy of the saddle less that of the path's start.", "eV": {"r²SCAN+rVV10": 2.3, "CCSD(T) on a cluster": 2.68, "HSE06-D3(BJ)": 2.61, "rev-vdW-DF2": 2.25, "RPBE": 2.62, "ωB97M-V on a cluster": 2.52}, "agreement": "The slab's 3 methods with dispersion span 0.36 eV, or 16% of r²SCAN+rVV10's value.", "zero_point_term_to_add_eV": {"r²SCAN+rVV10": -0.05}}, {"quantity": "saddle's energy from the gas", "definition": "The energy of the saddle less that of the reactants apart. It's negative where the saddle lies below the gas's level.", "eV": {"r²SCAN+rVV10": 2.01, "CCSD(T) on a cluster": 2.44, "HSE06-D3(BJ)": 2.38, "rev-vdW-DF2": 2.01, "RPBE": 2.8, "ωB97M-V on a cluster": 2.27}, "agreement": "The slab's 3 methods with dispersion agree on the sign, and span 0.37 eV, or 18% of r²SCAN+rVV10's value. RPBE, without dispersion, has the same sign as r²SCAN+rVV10.", "zero_point_term_to_add_eV": {"r²SCAN+rVV10": -0.03}}, {"quantity": "reverse barrier", "definition": "The energy of the saddle less that of the path's end.", "eV": {"r²SCAN+rVV10": 2.1, "CCSD(T) on a cluster": 2.38, "HSE06-D3(BJ)": 2.25, "rev-vdW-DF2": 1.97, "RPBE": 1.99, "ωB97M-V on a cluster": 2.21}, "agreement": "The slab's 3 methods with dispersion span 0.28 eV, or 13% of r²SCAN+rVV10's value.", "zero_point_term_to_add_eV": {"r²SCAN+rVV10": -0.08}}, {"quantity": "largest rise", "definition": "Each method's own largest rise from one state to a later one, between the reactants and the products, among the states that it calculated. In r²SCAN+rVV10 it's from the path's start to the saddle.", "eV": {"r²SCAN+rVV10": 2.3, "CCSD(T) on a cluster": 2.68, "HSE06-D3(BJ)": 2.61, "rev-vdW-DF2": 2.25, "RPBE": 2.8, "ωB97M-V on a cluster": 2.52}, "agreement": "The slab's 3 methods with dispersion span 0.36 eV, or 16% of r²SCAN+rVV10's value.", "zero_point_term_to_add_eV": {"r²SCAN+rVV10": -0.05}}, {"quantity": "adsorption energy", "definition": "The energy of the path's start less that of the reactants apart. It's negative where the gas binds, before it reacts. Only places near the reacting sites were searched.", "eV": {"r²SCAN+rVV10": -0.3, "CCSD(T) on a cluster": -0.24, "HSE06-D3(BJ)": -0.23, "rev-vdW-DF2": -0.24, "RPBE": 0.17, "ωB97M-V on a cluster": -0.25}, "agreement": "The slab's 3 methods with dispersion agree on the sign, and span 0.07 eV, or 23% of r²SCAN+rVV10's value. RPBE, without dispersion, has the opposite sign to r²SCAN+rVV10.", "zero_point_term_to_add_eV": {"r²SCAN+rVV10": 0.02}}, {"quantity": "reaction energy", "definition": "The energy of the path's end less that of the reactants apart. It's negative where the step releases energy. The product is the minimum in which this path ends, and may not be the lowest.", "eV": {"r²SCAN+rVV10": -0.09, "CCSD(T) on a cluster": 0.06, "HSE06-D3(BJ)": 0.13, "rev-vdW-DF2": 0.04, "RPBE": 0.81, "ωB97M-V on a cluster": 0.06}, "agreement": "The slab's 3 methods with dispersion disagree on the sign, and span 0.22 eV. RPBE, without dispersion, has the opposite sign to r²SCAN+rVV10. CCSD(T) on a cluster has the opposite sign to r²SCAN+rVV10. ωB97M-V on a cluster has the opposite sign to r²SCAN+rVV10.", "zero_point_term_to_add_eV": {"r²SCAN+rVV10": 0.05}}, {"quantity": "reaction energy to the lowest product found", "definition": "The same equation's energy, to the lowest product of a separate search over sites and conformers, which a learned potential proposed and DFT relaxed. No path to that product was calculated. This case's series take this value. Its route or site: directly. In it O78 is bonded to C114 and Si54; Si81 is bonded to F116, F111, F112 and O85; C114 is bonded to H115, F118, O78 and F117; F116 is bonded to Si81.", "eV": {"r²SCAN+rVV10": -0.21, "HSE06-D3(BJ)": -0.01, "rev-vdW-DF2": -0.09, "RPBE": 0.53}, "agreement": "The slab's 3 methods with dispersion agree on the sign, and span 0.20 eV, or 95% of r²SCAN+rVV10's value. RPBE, without dispersion, has the opposite sign to r²SCAN+rVV10."}], "rate_constants": {"about": "log₁₀ of rates in s⁻¹ over one saddle at one site, by harmonic transition-state theory. Each takes its method's energies, and r²SCAN+rVV10's quantum vibrations of the atoms that the zero-point terms cover, with those under 50 cm⁻¹ raised to that. The spread is that of the methods with dispersion. It isn't the whole error, since tunnelling, other paths, anharmonic motion and the other atoms' entropy are left out. None is given where a barrier is too low for the theory, or from a molecule that the method binds by under 3kT. They haven't been checked against measurements, and aren't rates of growth or etching.", "tables": [{"of": "From the gas over the saddle. It's for a free site and an ideal gas at 1 Torr, and holds while adsorbed molecules mostly desorb again. None is given where they would mostly fill the site.", "rates": [{"celsius": 25, "log10_per_second": {"r²SCAN+rVV10": -32.9, "CCSD(T) on a cluster": -40.2, "HSE06-D3(BJ)": -39.2, "rev-vdW-DF2": -33.0, "RPBE": -46.3, "ωB97M-V on a cluster": -37.4}, "spread_in_decades": 7.3}, {"celsius": 250, "log10_per_second": {"r²SCAN+rVV10": -18.2, "CCSD(T) on a cluster": -22.4, "HSE06-D3(BJ)": -21.8, "rev-vdW-DF2": -18.2, "RPBE": -25.8, "ωB97M-V on a cluster": -20.8}, "spread_in_decades": 4.2}, {"celsius": 600, "log10_per_second": {"r²SCAN+rVV10": -10.2, "CCSD(T) on a cluster": -12.7, "HSE06-D3(BJ)": -12.3, "rev-vdW-DF2": -10.2, "RPBE": -14.7, "ωB97M-V on a cluster": -11.7}, "spread_in_decades": 2.5}]}, {"of": "From the path's start over the saddle. The molecule can desorb instead, so this doesn't rank gases by how readily they react.", "rates": [{"celsius": 25, "log10_per_second": {"r²SCAN+rVV10": -26.6, "CCSD(T) on a cluster": -32.9, "HSE06-D3(BJ)": -31.7, "rev-vdW-DF2": -25.6, "RPBE": null, "ωB97M-V on a cluster": -30.3}, "spread_in_decades": 7.3}, {"celsius": 250, "log10_per_second": {"r²SCAN+rVV10": -10.2, "CCSD(T) on a cluster": -13.8, "HSE06-D3(BJ)": -13.2, "rev-vdW-DF2": -9.7, "RPBE": null, "ωB97M-V on a cluster": -12.3}, "spread_in_decades": 4.1}, {"celsius": 600, "log10_per_second": {"r²SCAN+rVV10": -1.5, "CCSD(T) on a cluster": null, "HSE06-D3(BJ)": null, "rev-vdW-DF2": null, "RPBE": null, "ωB97M-V on a cluster": null}}]}, {"of": "Backwards from the path's end over the saddle.", "rates": [{"celsius": 25, "log10_per_second": {"r²SCAN+rVV10": -21.5, "CCSD(T) on a cluster": -26.3, "HSE06-D3(BJ)": -24.0, "rev-vdW-DF2": -19.3, "RPBE": -19.6, "ωB97M-V on a cluster": -23.3}, "spread_in_decades": 7.0}, {"celsius": 250, "log10_per_second": {"r²SCAN+rVV10": -6.6, "CCSD(T) on a cluster": -9.3, "HSE06-D3(BJ)": -8.0, "rev-vdW-DF2": -5.3, "RPBE": -5.5, "ωB97M-V on a cluster": -7.6}, "spread_in_decades": 4.0}, {"celsius": 600, "log10_per_second": {"r²SCAN+rVV10": 1.4, "CCSD(T) on a cluster": -0.2, "HSE06-D3(BJ)": 0.5, "rev-vdW-DF2": 2.2, "RPBE": 2.0, "ωB97M-V on a cluster": 0.8}, "spread_in_decades": 2.4}]}]}, "states": {"about": "All of these are r²SCAN+rVV10's, unless a key names another method. An atom's number is its place in the cell, and a bonded neighbour is any atom within about 1.3 times the sum of the covalent radii, which at a saddle can be a mere contact. Energies count from the surface before the step, with any arriving gas far away. An imaginary wavenumber is from DFT's curvature along a direction that the optimiser's model gave, so its size is roughly a lower limit. Stiff vibrations are the harmonic ones above 1300 cm⁻¹, of the atoms around the reacting bonds alone. A slab's gap and edges are those of the whole thin slab at its k-points, surface states and underside included, so they aren't the material's own. Where a molecule has no bound empty level, its LUMO is a state of its box. The dipole is the whole cell's, and is positive where its positive end is on top. Bader's charges are from VASP's smooth valence density, in basins that critic2 found, and in tests lay up to 0.23 e from those of our DFT code (about 6% of Si's, and 10% of H's). ", "in_order": [{"state": "the surface before the step", "is": "a minimum", "lengths_Å": {"Si81–O85": 1.6}, "bonded_neighbours_Å": {"Si81": "F112 1.57, F111 1.58, O85 1.60, O78 1.60", "O85": "Si81 1.60, Si61 1.61"}, "bader_charges_e": {"Si81": 3.28, "O85": -1.62}, "gap_eV": {"r²SCAN+rVV10": 6.62, "HSE06-D3(BJ)": 7.72}, "band_edges_from_the_vacuum_eV": {"r²SCAN+rVV10": {"highest_filled": -8.2, "lowest_empty": -1.59}, "HSE06-D3(BJ)": {"highest_filled": -9.16, "lowest_empty": -1.44}}, "dipole_e_Å": -0.18, "angles_deg": {"Si81–O85–Si61": 159}}, {"state": "the arriving gas", "is": "a molecule of CHF₃", "lengths_Å": {"F116–C114": 1.34}, "stiff_vibrations_per_cm": [1368, 1372, 3106], "bonded_neighbours_Å": {"C114": "H115 1.09, F116 1.34, F118 1.34, F117 1.34", "F116": "C114 1.34"}, "bader_charges_e": {"C114": 1.88, "F116": -0.67}, "homo_lumo_gap_eV": {"r²SCAN+rVV10": 9.81, "HSE06-D3(BJ)": 10.62}}, {"state": "the path's start", "is": "a minimum", "energy_eV": -0.3, "lengths_Å": {"Si81–F116": 3.34, "O85–C114": 3.31, "F116–C114": 1.34, "Si81–O85": 1.6}, "stiff_vibrations_per_cm": [1369, 1386, 3127], "bonded_neighbours_Å": {"Si81": "F112 1.57, F111 1.57, O85 1.60, O78 1.60", "O85": "Si81 1.60, Si61 1.61", "C114": "H115 1.09, F118 1.34, F117 1.34, F116 1.34", "F116": "C114 1.34"}, "bader_charges_e": {"Si81": 3.28, "O85": -1.62, "C114": 1.82, "F116": -0.67, "sum over the atoms from the gas": -0.01}, "gap_eV": {"r²SCAN+rVV10": 6.64, "HSE06-D3(BJ)": 7.78}, "dipole_e_Å": -0.4}, {"state": "the saddle", "is": "a saddle", "energy_eV": 2.01, "lengths_Å": {"Si81–F116": 1.63, "O85–C114": 2.44, "F116–C114": 2.41, "Si81–O85": 1.79}, "angles_deg": {"C114–F116–Si81": 109, "O85–Si81–F116": 86, "F116–C114–O85": 57, "Si81–O85–C114": 102}, "stiff_vibrations_per_cm": [1302, 1508, 3144], "bonded_neighbours_Å": {"Si81": "F111 1.59, F116 1.63, F112 1.71, O78 1.64, O85 1.79", "O85": "Si61 1.61, Si81 1.79", "C114": "H115 1.09, F118 1.25, F117 1.25", "F116": "Si81 1.63"}, "bader_charges_e": {"Si81": 3.29, "O85": -1.54, "C114": 1.65, "F116": -0.83, "sum over the atoms from the gas": -0.04}, "gap_eV": {"r²SCAN+rVV10": 2.42, "HSE06-D3(BJ)": 3.73}, "dipole_e_Å": 0.12}, {"state": "the path's end", "is": "a minimum", "energy_eV": -0.09, "lengths_Å": {"Si81–F116": 1.56, "O85–C114": 1.38, "F116–C114": 3.61, "Si81–O85": 3.28}, "stiff_vibrations_per_cm": [1364, 1399, 3102], "bonded_neighbours_Å": {"Si81": "F116 1.56, F111 1.56, F112 1.59, O78 1.60", "O85": "C114 1.38, Si61 1.65", "C114": "H115 1.09, F118 1.34, F117 1.36, O85 1.38", "F116": "Si81 1.56"}, "bader_charges_e": {"Si81": 3.28, "O85": -1.39, "C114": 1.79, "F116": -0.83, "sum over the atoms from the gas": -0.26}, "gap_eV": {"r²SCAN+rVV10": 6.62, "HSE06-D3(BJ)": 7.71}, "dipole_e_Å": -0.14}]}, "structures": {"about": "Positions in Å of the reacting groups and the atoms that hold them, with the vacuum along +z. The minima and saddles are r²SCAN+rVV10's. The slab is periodic in its plane, so two bonded atoms may be printed a cell apart.", "the path's start": "Si61 7.34 14.19 11.86; O78 3.60 13.34 12.46; Si81 4.81 13.28 13.50; O85 6.24 13.57 12.85; F111 4.51 14.36 14.60; F112 4.86 11.90 14.25; C114 7.95 12.01 15.22; H115 7.61 11.70 14.23; F116 7.48 13.24 15.51; F117 9.29 12.05 15.28; F118 7.51 11.16 16.16", "the saddle": "Si61 7.32 14.15 11.90; O78 3.98 13.44 12.22; Si81 4.69 13.43 13.69; O85 6.32 13.42 12.94; F111 4.98 14.81 14.44; F112 3.18 13.25 14.47; C114 7.61 12.10 14.53; H115 8.00 12.11 13.51; F116 5.20 12.13 14.52; F117 7.69 13.10 15.28; F118 7.33 11.03 15.11", "the path's end": "Si61 7.59 14.07 11.78; O78 3.51 13.14 12.57; Si81 3.79 12.90 14.12; O85 6.80 13.06 12.83; F111 4.92 13.87 14.61; F112 2.57 13.30 15.06; C114 7.49 12.60 13.93; H115 8.41 12.07 13.67; F116 4.11 11.42 14.46; F117 7.79 13.64 14.75; F118 6.68 11.77 14.62"}, "run_times": ["search for the lowest product with the learned potential PET-MAD and D3(BJ), 2 runs (113 to 118 atoms): 474 to 645 s each on 16 vCPUs (AMD EPYC).", "relaxations with the learned potential PET-MAD and D3(BJ) (113 atoms): 510 s on 8 vCPUs (AMD EPYC).", "search for the step's paths with the learned potential PET-MAD and D3(BJ) (118 atoms): 4,525 s on 16 vCPUs (Intel Xeon).", "starts for a second search with the learned potential PET-MAD and D3(BJ) (118 atoms): 575 s on 8 vCPUs (AMD EPYC).", "searches for saddles and their ends with a learned potential, and not DFT (118 atoms): 217 s on one shared H100.", "first guesses at the step's saddles with the learned potential PET-MAD and D3(BJ) (118 atoms): 346 s on 16 vCPUs (Intel Xeon).", "relaxations with a learned potential, and not DFT (118 atoms): 26 s on one shared H100.", "checks of the proposed structures with the learned potential PET-MAD and D3(BJ) (118 atoms): 26 s on 8 vCPUs (Intel Xeon).", "single points of a molecule or a capped cluster in HSE06-D3(BJ), ωB97M-V, r²SCAN+rVV10, in a triple-zeta basis, in PySCF, 5 runs (5 to 15 atoms): 31 to 141 s each on 8 vCPUs (AMD EPYC, Intel Xeon).", "CCSD(T) of a molecule or a capped cluster in a triple-zeta basis, with MP2 in a quadruple-zeta one, in PySCF, 2 runs (5 to 10 atoms): 25 to 84 s each on 8 vCPUs (AMD EPYC, Intel Xeon).", "CCSD(T) of a molecule or a capped cluster in a triple-zeta basis, with MP2 in a quadruple-zeta one, in PySCF, 3 runs (15 atoms): 1,009 to 1,713 s each on 16 vCPUs (AMD EPYC)."]}